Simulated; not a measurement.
{"formula": "KVH2Cl8", "space_group": "P-1", "property": "band gap", "method": {"name": "HSE06, without phonons or spin–orbit coupling, but for the values that name the coupling", "program": "dft", "known_error": "We have no test on such crystals, and in our tests on other compounds of early transition metals HSE06 was usually wider than the measured gap, mostly an edge of absorption, by 0.4 to 1.0 eV."}, "notes": ["Coordinates of k are in the reciprocal axes of the conventional cell."], "values": {"band_gap_eV": 1.93, "gap_type": "direct", "valence_top_at": "Γ", "conduction_bottom_at": "Γ", "least_direct_gap_eV": 1.93, "band_gap_with_spin_orbit_eV": 1.93}, "structure": {"cell": {"a": 5.943, "b": 6.052, "c": 8.54, "alpha": 75.2, "beta": 80.02, "gamma": 77}, "sites": [["K", "1a", 0, 0, 0], ["V", "1b", 0, 0, 0.5], ["H", "2i", 0.4585, 0.7115, 0.2748], ["Cl", "2i", 0.142, 0.2184, 0.2603], ["Cl", "2i", 0.0841, 0.2418, 0.634], ["Cl", "2i", 0.3561, 0.7749, 0.5252], ["Cl", "2i", 0.5114, 0.6969, 0.1222]], "relaxed_in": "r²SCAN+rVV10", "starting_structure": "a calculated one from the Alexandria database"}, "ground_state": {"method": "r²SCAN+rVV10", "program": "dft", "energy_above_hull_meV_per_atom": 36, "band_gap_eV": 1.08, "magnetic_order": "none"}, "notes_on_the_results": {"notes": ["The conduction bands are as low at the zone-boundary point k = (0, 0, 0.5), to within 0.01 eV.", "Spin–orbit coupling doesn't change the gap in r²SCAN on this structure, and so is taken not to change HSE06's."]}, "run_times": {"this_property": ["HSE06 single point with band energies (12 atoms, 60 k-points, bands at 9 k-points): 25 s on 32 vCPUs (Intel Xeon).", "r²SCAN single point (12 atoms, 36 k-points): 9 s on 4 vCPUs (Intel Xeon).", "r²SCAN single point (12 atoms, 144 k-points): 10 s on 16 vCPUs (Intel Xeon).", "r²SCAN single point with band energies, 2 runs (12 atoms, 36 k-points): 3 s (bands at 66 k-points) and 7 s (bands at 146 k-points) on 16 vCPUs.", "r²SCAN single point with band energies (12 atoms, 36 k-points, bands at 30 k-points): 8 s on 4 vCPUs (AMD EPYC).", "r²SCAN+SOC single point with band energies (12 atoms, 36 k-points, with a search for the band edges over many further k-points): 7 s on 16 vCPUs (AMD EPYC).", "Together these used 22 vCPU-minutes.", "Of these, the runs added for a study of the band edges with spin–orbit coupling (methods run: r²SCAN, r²SCAN+SOC) used 8.3 vCPU-minutes.", "A calculation may also rest on runs that weren't added for it."]}}